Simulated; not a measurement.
{"formula": "H2BOF3", "space_group": "P2_1/c", "property": "Bader charges", "method": {"name": "r²SCAN+rVV10, with Bader's analysis of the density", "program": "our DFT code", "known_error": "In our tests on over 100 crystals, our DFT code's and VASP's mean charges of an element differed by 0.01 e in the median, and by about 0.3 e at most, in perchlorates, where our DFT code's match a calculation with all the electrons."}, "notes": ["A Bader charge is not an oxidation state: in a salt it's usually smaller, and in an alloy it also counts how the atoms share the space.", "Our own script averages the atoms' charges, and gives any maximum of the density on a bond between two like atoms of a non-metal or metalloid to those atoms.", "The remaining notes are on the crystal's structure and ground state.", "In a crystal of molecules, the gap in r²SCAN+rVV10 was typically 35 to 45% narrower than by G₀W₀ in our tests."], "values": {"mean_charges_e": {"H": 0.69, "B": 2.51, "O": -1.33, "F": -0.85}, "mean_basin_volumes_Å3": {"H": 1.3, "B": 1.0, "O": 15.3, "F": 14.9}}, "structure": {"cell": {"a": 4.602, "b": 7.688, "c": 8.165, "beta": 116.65}, "sites": [["H", "4e", 0.0009, 0.1535, 0.3238], ["H", "4e", 0.3245, 0.5393, 0.2668], ["B", "4e", 0.3906, 0.7031, 0.8762], ["O", "4e", 0.199, 0.632, 0.2899], ["F", "4e", 0.2151, 0.611, 0.9454], ["F", "4e", 0.311, 0.24, 0.9905], ["F", "4e", 0.4248, 0.608, 0.7401]], "relaxed_in": "r²SCAN+rVV10", "starting_structure": "a calculated one from the Materials Project"}, "ground_state": {"method": "r²SCAN+rVV10", "program": "our DFT code", "energy_above_hull_meV_per_atom": 0, "magnetic_order": "none"}, "run_times": {"this_property": ["Our DFT code, r²SCAN+rVV10 single point with Bader charges (28 atoms, 160 k-points): 18 s on 16 vCPUs (AMD EPYC)."]}}